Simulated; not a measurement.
{"film": "amorphous In–Ga–Zn oxide (In:Ga:Zn = 1:1:2)", "defect": "one added H", "method": "Plane-wave PAW DFT in VASP 6.6.1, with the potentials In_d, Ga_d_GW, Zn, O and H, at 450 eV, in a periodic amorphous cell of about 72 metal atoms, made self-consistent at the one k-point (¼, ¼, ¼). Each run begins with a rough one in PBEsol, which in a charged cell gives a BRMIX warning, as it starts from neutral atoms. Every run is a single point at a structure that r²SCAN relaxed in our DFT code, in a cell that a learned potential had quenched. A defect's structure is a minimum from a search about one site. It needn't be the lowest there, nor its charge the stable one. The cell has one defect for about 100 O, and a uniform background cancels any charge. Its O are matched to the perfect film's by the least movement, which also names any vacant site, and a distance from the defect is from the nearest of that site and its H. The O K edge is the absorption of X-rays by one O's 1s electron, in the dipole approximation, as the mean of three polarisations. The cell is made self-consistent, without spin, with a whole 1s electron or half of one taken from that O and from the cell, in the meta-GGA r²SCAN or LAK. With that density held, the empty levels are found at four special k-points. A line's energy is its level, plus the cost in total energy of the whole hole in the same functional, plus one constant for each method, which puts crystalline ZnO's highest peak at 537.6 eV, the median of seven published spectra, which span 1.1 eV. Lines are Gaussians, 1 eV wide at half height, and there are no vibrations or excitations of a second electron. Everything is for 528 to 548 eV. The edge is where the cross-section first reaches 0.25 Mb, the mean energy is weighted by it, and a peak is a maximum that stands out by 3% of the highest. An initial-state shift is the depth of r²SCAN's 1s level with no hole, less the mean in the perfect cell. For that, the levels of the half of the atoms that lie furthest from the defect are aligned with the perfect cell's. The O is the hydroxyl's, or at a vacancy the one within 4 Å whose level the vacancy changes most, up or down. It's compared with the O at the same site of the perfect film. A film's spectrum would be the mean over all its O. The initial-state shifts aren't corrected for the charged defect's periodic images or background. In, Ga and Zn count as bonded to O within 2.65, 2.35 and 2.5 Å, and to H within 2.45, 2.2 and 2.25, and H to O within 1.3.", "film's_making": "The film is modelled by 8 cubic, periodic and stoichiometric cells of 162 atoms, with no surface and no hydrogen of their own. A learned potential cooled each from a melt, at 30 K/ps from 1,900 to 700 K, at no pressure. Most compositions were cooled more slowly, but those like this one then tend to crystallise. r²SCAN relaxed the cells to zero pressure, though a cube keeps a shear stress of about 1 GPa, and aged them: it put a vacancy (neutral, and +2) or a proton at each O, or a hydride beside each metal atom, relaxed, undid that and relaxed again, and kept any form that was over 0.04 eV lower with no O–O or metal–metal bond. A wider search can still find lower ones. A sputtered or ALD film isn't made so, and its structure may differ.", "known_errors": "At three sites in r²SCAN with a whole hole, a 3×3×3 mesh in place of the four k-points changed the cross-section by 1% on average, and moved the edge and peaks by at most 0.1 eV, though a faint peak can come or go. No larger cell was tried, and no second code has repeated a spectrum.", "lab_check": "Six measured peaks of crystalline β-Ga₂O₃, In₂O₃ and Mg(OH)₂ were compared with our nearest ones. On the scale that we had fixed beforehand, from the highest peaks of ZnO and MgO, r²SCAN's with a whole hole were 1.0 eV off on average, or 30% of the peaks' spacing, which misses our bar of 15%. That matched different peaks of MgO, so after seeing the spectra we set the scale here on ZnO alone. On it the miss is 0.5 eV (15%) with a whole hole in either functional, which is no fresh test. Half a hole does as well on the oxides, but gives no separate first peak in the hydroxide. The heights weren't checked, and we found no measured spectrum of a film like these or of a defect.", "series": "O K edges: added H atoms in amorphous In–Ga–Zn oxide (In:Ga:Zn = 1:1:2)", "cell": {"name": "cell 2, site 115", "atoms_with_no_defect": "In18 Ga18 Zn36 O90", "side_Å": 12.79, "film's_density_g/cm³": 5.67}, "charge": "+1", "hydrogen_is": "a hydroxyl", "atoms_within_4_Å_of_the_defect_or_described_below,_by_their_numbers_in_this_cell,_xyz_in_Å": "H 162: 0.00 0.00 0.00; O 90: 0.76 -0.06 0.67; O 91: -1.35 -0.01 -0.82; In 13: 0.84 2.05 1.14; Zn 42: -0.14 -1.38 2.08; In 10: 2.35 -1.07 -0.81; In 11: -1.23 -2.17 -1.14; Zn 46: -2.61 -0.27 0.82; O 116: 0.72 -1.94 -1.84; O 140: -0.54 -2.81 0.76; O 128: 0.90 2.83 -0.88; O 144: -1.21 2.82 0.80; Ga 28: -2.24 0.88 -2.16; O 78: -1.88 -0.82 2.60; O 95: 2.01 0.88 -2.72; Ga 32: -0.87 3.41 -0.94; O 113: -3.10 -1.95 0.09; O 120: 2.57 -2.81 0.29; Ga 18: 1.15 -3.57 1.12; O 82: 0.75 2.19 3.20", "O": "atom 90", "is": "a hydroxyl's O", "neighbours_(and_how_many_O_each_metal_has)": "Zn at 2.13 Å (4 O), In at 2.17 Å (5 O), In at 2.39 Å (5 O); H at 1.018 Å", "from_the_defect_Å": 1.02, "in_the_perfect_film": "Zn at 1.93 Å (4 O), In at 2.05 Å (5 O), In at 2.17 Å (5 O)", "moved_from_there_Å": 0.38, "initial-state_shift_in_r²SCAN_eV": 1.12, "of_which_the_change_from_the_perfect_film_eV": 1.52, "absorption_in_the_perfect_film": {"cross-section_in_Mb_at_every_0.5_eV_from_528_eV": {"r²SCAN, whole hole": "0.00 0.00 0.00 0.00 0.01 0.06 0.16 0.34 0.66 0.96 1.01 0.87 0.68 0.56 0.57 0.59 0.63 0.73 0.78 0.77 0.77 0.71 0.67 0.59 0.47 0.37 0.29 0.26 0.27 0.27 0.26 0.28 0.34 0.40 0.42 0.41 0.42 0.44 0.45 0.44 0.42", "r²SCAN, half a hole": "0.00 0.00 0.00 0.01 0.04 0.10 0.20 0.36 0.63 0.90 1.01 0.93 0.79 0.74 0.68 0.62 0.70 0.87 0.93 0.96 0.96 0.96 0.89 0.76 0.61 0.45 0.37 0.35 0.34 0.32 0.32 0.37 0.41 0.44 0.43 0.45 0.48 0.49 0.49 0.48 0.46", "LAK, whole hole": "0.00 0.00 0.00 0.00 0.02 0.08 0.18 0.37 0.69 0.96 0.99 0.84 0.66 0.55 0.54 0.57 0.61 0.73 0.78 0.77 0.76 0.69 0.63 0.56 0.46 0.36 0.28 0.25 0.27 0.27 0.25 0.27 0.34 0.40 0.42 0.40 0.42 0.45 0.44 0.42 0.41"}, "peaks_in_eV_(and_Mb)": {"r²SCAN, whole hole": "532.8 (1.02), 536.9 (0.78)", "r²SCAN, half a hole": "533.0 (1.01), 537.7 (0.97), 546.7 (0.49)", "LAK, whole hole": "532.8 (1.01), 536.9 (0.78), 546.6 (0.45)"}, "edge_eV": {"r²SCAN, whole hole": 531.29, "r²SCAN, half a hole": 531.19, "LAK, whole hole": 531.21}, "mean_energy_eV": {"r²SCAN, whole hole": 538.31, "r²SCAN, half a hole": 538.4, "LAK, whole hole": 538.26}}, "absorption_with_the_defect": {"cross-section_in_Mb_at_every_0.5_eV_from_528_eV": {"r²SCAN, whole hole": "0.00 0.00 0.00 0.00 0.00 0.00 0.00 0.00 0.01 0.06 0.20 0.48 0.84 1.01 0.91 0.70 0.58 0.62 0.73 0.85 0.99 1.14 1.27 1.35 1.26 0.96 0.65 0.48 0.38 0.30 0.25 0.25 0.26 0.26 0.29 0.34 0.37 0.35 0.32 0.32 0.34", "r²SCAN, half a hole": "0.00 0.00 0.00 0.00 0.00 0.00 0.00 0.01 0.04 0.10 0.24 0.47 0.78 0.97 0.93 0.76 0.65 0.61 0.61 0.70 0.88 0.98 1.01 1.05 1.24 1.45 1.34 1.00 0.70 0.50 0.42 0.40 0.38 0.39 0.43 0.46 0.45 0.40 0.38 0.38 0.38", "LAK, whole hole": "0.00 0.00 0.00 0.00 0.00 0.00 0.00 0.00 0.01 0.06 0.18 0.45 0.81 1.02 0.95 0.73 0.59 0.61 0.71 0.83 0.96 1.14 1.27 1.31 1.21 0.96 0.65 0.48 0.39 0.31 0.25 0.24 0.25 0.25 0.27 0.32 0.37 0.37 0.32 0.31 0.33"}, "peaks_in_eV_(and_Mb)": {"r²SCAN, whole hole": "534.5 (1.01), 539.5 (1.35), 546.0 (0.37)", "r²SCAN, half a hole": "534.6 (0.98), 540.6 (1.46), 545.6 (0.47)", "LAK, whole hole": "534.6 (1.03), 539.3 (1.31), 546.2 (0.38)"}, "edge_eV": {"r²SCAN, whole hole": 533.12, "r²SCAN, half a hole": 533.04, "LAK, whole hole": 533.16}, "mean_energy_eV": {"r²SCAN, whole hole": 539.11, "r²SCAN, half a hole": 539.63, "LAK, whole hole": 539.12}}, "change_from_the_perfect_film_eV": {"edge": {"r²SCAN, whole hole": 1.83, "r²SCAN, half a hole": 1.85, "LAK, whole hole": 1.95}, "mean energy": {"r²SCAN, whole hole": 0.8, "r²SCAN, half a hole": 1.23, "LAK, whole hole": 0.86}}, "run_times": ["r²SCAN ground state, with core levels and field gradients, in VASP, 2 runs (162 to 163 atoms): 608 to 851 s each on 16 vCPUs (AMD EPYC).", "r²SCAN single point with a core hole, and its absorption at that density, in VASP, 2 runs (162 to 163 atoms): 1,668 to 2,445 s each on 16 vCPUs (AMD EPYC).", "r²SCAN single point with half a core hole, and its absorption at that density, in VASP, 2 runs (162 to 163 atoms): 1,305 to 1,388 s each on 16 vCPUs (AMD EPYC).", "LAK single point with a core hole, and its absorption at that density, in VASP, 2 runs (162 to 163 atoms): 2,518 to 2,629 s each on 16 vCPUs (AMD EPYC).", "LAK ground state, with core levels and field gradients, in VASP, 2 runs (162 to 163 atoms): 967 to 1,068 s each on 16 vCPUs (AMD EPYC, Intel Xeon)."]}